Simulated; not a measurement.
{"formula": "AgVOF4", "space_group": "P2_1/c", "property": "surface energy and band edges", "of": {"face": "(0 0 1)", "termination": "F, with F at 0.98 Å beneath it as cut"}, "method": {"name": "r²SCAN on a slab, with HSE06 for the band edges that are marked so", "program": "dft", "known_error": "In our tests on ten faces, ionisation energies were on average 0.4 eV off in HSE06 and 0.8 in r²SCAN, and up to 1.1 and 1.7 too low (MgO), and seven faces' affinities 0.3 and 0.4 eV off on average, and up to 0.9 and 1.2; the surface energy is untested."}, "notes": ["The band edges are the crystal's own, and leave out the face's states in the gap.", "The cut isn't flat, but goes round some atoms.", "The cut breaks 7.5 Ag–F (2.68 Å) and 7.5 V–F (2.47 Å) bonds per nm², for the two new faces together.", "The slab is bare and stoichiometric. A learned potential (PET-OMat) chose its cut and starting positions, from which r²SCAN relaxed it, with its middle held. A reconstruction may have been missed.", "The remaining notes are on the crystal's structure and ground state.", "r²SCAN puts Cu's and Ag's filled d levels too high, so such a compound's gap is typically 1 to 2 eV too narrow, and can close."], "caution": "The crystal's structure or ground state is in some doubt; see the notes after the results.", "structure": {"cell": {"a": 5.439, "b": 4.912, "c": 13.811, "beta": 98.48}, "sites": [["Ag", "4e", 0.1739, -0.0317, 0.4159], ["V", "4e", 0.3412, -0.0018, 0.1419], ["O", "4e", 0.1693, 0.7036, 0.5712], ["F", "4e", 0.1163, 0.2126, 0.1878], ["F", "4e", 0.3894, 0.2217, 0.5599], ["F", "4e", 0.3507, 0.1094, 0.8717], ["F", "4e", 0.3809, 0.6748, 0.7592]], "relaxed_in": "r²SCAN", "starting_structure": "a calculated one from the Materials Project", "slab": {"atoms": 56, "thickness_A": 27.3, "surface_cell": {"a": 4.91, "b": 5.44, "gamma": 90.0}}}, "values": {"surface_energy_J_per_m2": 0.2, "ionisation_energy_eV": 8.24, "electron_affinity_eV": 6.44, "ionisation_energy_hse06_eV": 9.26, "electron_affinity_hse06_eV": 5.97, "gap_at_face_eV": 1.67, "filled_surface_states_above_valence_top_eV": 0.14, "tensile_surface_stress_averaged_over_directions_N_per_m": -0.1, "outer_atoms_move_out_from_slab_middle_A": {"F": -0.14}}, "ground_state": {"method": "r²SCAN", "program": "dft", "energy_above_hull_meV_per_atom": 0, "magnetic_order": "none"}, "notes_on_the_results": {"notes": ["Another cut of this face gives 0.2 J/m².", "The remaining notes are on the crystal's structure and ground state.", "The crystal's relaxation moved far from the starting structure."]}, "run_times": {"this_property": ["The learned potential PET-OMat, first guess at the structure, which DFT may not use (28 atoms): 11 s on 4 vCPUs (Intel Xeon).", "The learned potential PET-OMat, screening and relaxations of candidate slabs, 3 runs (at most 128 atoms): from 4.8 min (1 face) to 13 min (15 faces) on 16 vCPUs (AMD EPYC), summing to 23 min.", "r²SCAN relaxation in a fixed cell, 9 runs (cell with vacuum): from 18 s (28 atoms, 12 k-points, 8 steps) to 2.7 min (112 atoms, 6 k-points, 12 steps) on 16 vCPUs, summing to 13 min.", "r²SCAN single point, 6 runs (28 atoms): from 17 s (9 k-points, cell with vacuum) to 44 s (20 k-points, cell with vacuum) on 4 vCPUs (AMD EPYC), summing to 2.5 min.", "r²SCAN single point, 10 runs (cell with vacuum): from 13 s (28 atoms, 20 k-points) to 70 s (112 atoms, 10 k-points) on 16 vCPUs (AMD EPYC), summing to 6.2 min.", "r²SCAN single point with band energies, 4 runs (cell with vacuum): from 44 s (56 atoms, 20 k-points, bands at 38 k-points) to 2.1 min (112 atoms, 10 k-points, bands at 18 k-points) on 16 vCPUs (AMD EPYC), summing to 5.8 min.", "r²SCAN single point with band energies, 2 runs (28 atoms, bands at 1 k-point): 14 s (24 k-points) and 20 s (36 k-points) on 4 vCPUs (AMD EPYC).", "HSE06 single point with band energies (28 atoms, 36 k-points, bands at 2 k-points): 55 s on 16 vCPUs (AMD EPYC).", "HSE06 single point, 4 runs (cell with vacuum): from 33 s (28 atoms, 9 k-points) to 2.5 min (84 atoms, 3 k-points) on 16 vCPUs (AMD EPYC), summing to 5.8 min.", "Together these used 15 vCPU-hours.", "These runs were for 5 cuts of its faces together."]}}